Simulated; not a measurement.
{"material": "amorphous SiO₂/largely crystalline HfO₂ with an oxide layer of 50% Ge and 50% Sr", "family": "dipole layers between amorphous silica and largely crystalline hafnia", "design": {"dopant": "Ge", "codopant": "Sr", "share": 50}, "added_cations_1e14_per_cm2": {"Ge": 3.63, "Sr": 3.63}, "method": "Learned potentials made this structure. NEP89 quenched the two films, and PET-MAD relaxed them, and then, with every mass set to 25 u, melted the middle of the stack at 5000 K, held it at 3200 K for 4.5 ps, cooled it to 1400 K in 9 ps and then to 100 K, and relaxed it. r²SCAN at 500 eV (PAW, Γ point, dipole correction) then relaxed it for up to 12 steps, towards 0.12 eV/Å. Atoms tagged 0 stayed where the potentials put them, and those tagged 2 moved as one body. The undoped stacks' and crystalline oxides' values were calculated beforehand in the DFT code, with the same PAW files. A threshold shift is the vacuum step of a blank, which is the same stack with a layer of HfO₂, less this stack's.", "check_against_measurements": "This method missed its check: for six elements, differences between mean shifts were 0.32 V off, where 0.25 was allowed and predicting no change gives 0.44. That supports a large change's direction, and not its size. The other quantities are unchecked. No measured shift was compared for Ge. Measured with Sr alone, in other stacks: the most negative of five caps of unknown dose (Kirsch et al., Applied Physics Letters, 2008), whose shifts were 0.25 to 0.6 V in size (Sivasubramani et al., VLSI Symposium 2007).", "limits": "There is no silicon channel, gate metal or fixed charge, and the layer was put at the interface by hand. The potentials have no explicit long-range electrostatics. PET-MAD's energies favour large dipoles more than r²SCAN's do, so it probably exaggerates differences between layers. The slab's free faces can set its gap. The melt's height is fixed by an assumed volume for each oxide, which the added thickness mostly repeats.", "note": "This is one small glass. Its step scatters from glass to glass by 0.6 to 1.2 V, depending on the layer, so only the mean of many is a prediction. A state's shares are as the DFT code divides it among the atoms, and another division would give other shares.", "zero_of_the_shifts": "The blank only adds HfO₂ to HfO₂, which should shift nothing, yet its vacuum step lies 0.26 ± 0.05 V from that of the stack with no layer, for an unknown cause. So the zero of these shifts is unsure by about that much, and those from the blank were mostly more negative than the measured ones.", "threshold_shift_of_all_cells_V": {"mean": -0.64, "standard_error": 0.074, "cells": 128, "mean_from_the_stack_with_no_layer": -0.375}, "r2SCAN": {"vacuum_step_hafnia_less_silica_eV": -1.674, "slab_gap_eV": 3.499, "highest_filled_state_shares": {"O": 0.94, "Si": 0.04, "Hf": 0.0, "Sr": 0.02, "Ge": 0.0}, "lowest_empty_state_shares": {"O": 0.4, "Si": 0.0, "Hf": 0.6, "Sr": 0.0, "Ge": 0.0}, "threshold_shift_V": -0.016, "largest_force_left_eV_per_angstrom": 0.109, "dopants": {"Ge": {"effective_coordination_number": 4.46, "oxygen_bond_angstrom": 1.791, "share_of_its_oxygens_on_Si": 0.19, "share_of_its_oxygens_on_Hf": 0.75}, "Sr": {"effective_coordination_number": 5.05, "oxygen_bond_angstrom": 2.566, "share_of_its_oxygens_on_Si": 0.58, "share_of_its_oxygens_on_Hf": 0.37}}, "Si_O_Si_bridges": 44, "oxygens_on_one_Si": 8, "O_O_bonds": 0}, "structure_from_the_learned_potentials": {"cell_angstrom": [10.5, 10.5, 29.0], "elements": "O O O O O O O O O Si O O Si Si O Si Si Si O O O O O O O Si O O O O O Si O O O O O O O O O O Si Si Si O Si O O O Si O O O Si Si O O Si Si Si O Si O Si Si O O Si O Si Si O Hf O O O O O O O Hf Hf O O O Hf Hf O Hf O O O Hf Hf O Hf O O O Hf O O O O O O Hf O O O O Hf O O Hf O Hf Hf O O O O Hf O Hf O O O O O Hf O Hf Hf O Hf Hf O Hf O Hf O O O Sr Ge Sr O O O O Ge O Sr O O Ge O Sr O Ge O O", "tags": "10010001001010111010110111011000110111100011001000000010111011111011000022212112122111212112221111111212121121222111112212211211122222122122212211111111111111111111", "positions_angstrom": [[2.327, 2.198, 10.492], [7.977, 2.748, 6.88], [0.426, 9.484, 7.462], [2.206, 8.358, 11.896], [2.584, 2.646, 5.752], [4.185, 0.449, 6.214], [9.515, 9.741, 5.276], [1.67, 5.741, 9.874], [2.039, 4.202, 7.779], [7.746, 1.691, 8.076], [0.173, 9.928, 12.183], [6.371, 1.012, 7.619], [2.636, 0.938, 9.473], [0.568, 9.525, 5.836], [4.179, 7.104, 12.895], [5.239, 4.921, 9.565], [2.47, 7.157, 12.965], [9.56, 9.828, 8.25], [6.728, 10.395, 10.067], [1.297, 8.131, 5.338], [8.302, 5.761, 10.385], [4.161, 0.444, 9.775], [8.597, 4.931, 5.638], [8.119, 9.444, 12.52], [7.516, 2.329, 9.53], [2.548, 2.16, 12.159], [0.085, 3.268, 6.25], [6.819, 6.913, 12.404], [5.097, 8.599, 10.833], [8.351, 9.051, 7.495], [9.152, 0.88, 8.08], [5.559, 10.349, 6.872], [3.99, 2.863, 12.55], [8.948, 5.106, 12.792], [2.138, 6.81, 7.514], [1.721, 10.214, 10.047], [9.462, 9.436, 9.879], [6.213, 1.785, 11.795], [1.613, 5.836, 12.881], [9.245, 4.48, 8.222], [2.243, 1.184, 7.905], [7.773, 6.522, 7.59], [7.642, 5.513, 11.983], [7.819, 9.949, 14.114], [9.147, 3.828, 6.714], [1.614, 5.299, 5.456], [5.386, 3.173, 11.754], [8.038, 7.598, 5.253], [1.598, 0.23, 5.503], [6.657, 4.666, 8.849], [1.607, 3.85, 6.26], [4.051, 5.562, 8.772], [10.165, 6.702, 6.618], [6.602, 9.758, 5.732], [7.282, 1.275, 10.734], [1.216, 6.734, 6.179], [10.137, 7.466, 18.091], [6.422, 0.38, 14.225], [5.278, 9.754, 9.692], [2.69, 1.112, 6.335], [5.352, 7.241, 11.72], [2.207, 7.793, 14.491], [9.228, 9.99, 11.44], [2.517, 0.5, 12.475], [1.696, 9.842, 11.622], [8.066, 5.465, 8.77], [4.871, 3.509, 10.253], [8.782, 1.053, 11.291], [8.619, 6.443, 6.217], [5.19, 9.317, 8.103], [2.451, 5.576, 8.527], [8.099, 9.102, 5.883], [5.766, 4.001, 21.93], [4.296, 7.501, 23.317], [3.0, 2.254, 23.692], [1.986, 5.72, 20.081], [5.443, 9.251, 23.743], [7.04, 6.199, 16.411], [10.148, 4.03, 18.032], [8.295, 4.002, 21.74], [7.117, 2.266, 20.082], [6.882, 5.751, 22.221], [1.632, 2.254, 22.217], [2.155, 2.25, 20.006], [7.23, 5.866, 19.682], [1.939, 9.272, 20.101], [1.633, 9.253, 22.215], [0.772, 5.774, 18.356], [0.194, 2.251, 23.744], [3.276, 0.36, 19.683], [7.356, 0.654, 18.091], [3.001, 9.256, 23.69], [2.999, 5.757, 23.691], [4.296, 0.501, 23.32], [8.652, 4.04, 19.548], [5.043, 0.846, 18.883], [3.306, 4.095, 19.74], [5.658, 2.15, 16.607], [9.754, 5.766, 19.855], [7.221, 3.75, 18.071], [5.981, 9.427, 18.368], [3.046, 7.503, 21.733], [4.729, 3.322, 18.518], [5.441, 5.75, 23.742], [5.148, 7.458, 18.03], [8.25, 5.754, 23.696], [7.189, 9.212, 20.067], [3.649, 3.135, 16.602], [0.516, 4.003, 21.931], [5.148, 9.778, 16.477], [0.517, 7.503, 21.93], [0.194, 9.253, 23.743], [9.547, 7.502, 23.323], [10.163, 0.565, 18.057], [9.745, 2.304, 19.828], [5.892, 5.423, 17.974], [4.553, 5.653, 19.638], [0.755, 9.281, 18.37], [4.295, 4.0, 23.321], [8.296, 0.502, 21.738], [9.749, 9.282, 19.834], [8.252, 2.254, 23.697], [8.297, 7.501, 21.738], [0.808, 2.258, 18.218], [2.16, 0.465, 18.081], [6.883, 2.253, 22.222], [2.183, 7.524, 18.163], [1.529, 2.55, 16.309], [4.467, 9.172, 19.772], [3.046, 0.503, 21.734], [5.768, 0.503, 21.93], [9.548, 0.501, 23.321], [0.517, 0.502, 21.926], [1.631, 5.754, 22.217], [3.526, 7.424, 19.569], [5.442, 2.252, 23.747], [6.884, 9.252, 22.22], [8.704, 0.55, 19.599], [5.77, 7.502, 21.929], [9.546, 4.002, 23.324], [8.252, 9.255, 23.695], [8.631, 7.545, 19.554], [3.043, 4.003, 21.736], [0.193, 5.753, 23.745], [1.308, 2.819, 12.918], [0.195, 4.498, 14.462], [5.298, 0.754, 15.522], [4.755, 7.436, 15.5], [9.101, 0.16, 14.686], [2.273, 4.074, 18.07], [9.596, 7.222, 15.257], [1.137, 5.927, 16.275], [8.085, 7.584, 16.121], [7.787, 8.359, 17.722], [0.284, 4.515, 11.091], [5.331, 6.044, 10.697], [0.89, 9.136, 16.311], [6.266, 2.143, 18.392], [3.762, 1.552, 15.188], [0.949, 0.613, 14.801], [4.499, 4.916, 16.418], [0.826, 7.536, 15.672], [7.259, 8.581, 14.925], [6.498, 4.297, 12.18]]}, "structure_after_r2SCAN": {"cell_angstrom": [10.5, 10.5, 29.0], "elements": "O O O O O O O O O Si O O Si Si O Si Si Si O O O O O O O Si O O O O O Si O O O O O O O O O O Si Si Si O Si O O O Si O O O Si Si O O Si Si Si O Si O Si Si O O Si O Si Si O Hf O O O O O O O Hf Hf O O O Hf Hf O Hf O O O Hf Hf O Hf O O O Hf O O O O O O Hf O O O O Hf O O Hf O Hf Hf O O O O Hf O Hf O O O O O Hf O Hf Hf O Hf Hf O Hf O Hf O O O Sr Ge Sr O O O O Ge O Sr O O Ge O Sr O Ge O O", "tags": "10010001001010111010110111011000110111100011001000000010111011111011000022212112122111212112221111111212121121222111112212211211122222122122212211111111111111111111", "positions_angstrom": [[2.402, 2.218, 10.47], [7.977, 2.748, 6.88], [0.426, 9.484, 7.462], [2.368, 8.347, 11.825], [2.584, 2.646, 5.752], [4.185, 0.449, 6.214], [9.515, 9.741, 5.276], [1.68, 5.77, 9.872], [2.039, 4.202, 7.779], [7.746, 1.691, 8.076], [0.367, 10.003, 12.101], [6.371, 1.012, 7.619], [2.726, 0.97, 9.445], [0.568, 9.525, 5.836], [4.376, 7.013, 12.74], [5.266, 4.973, 9.546], [2.706, 7.131, 12.853], [9.56, 9.828, 8.25], [6.814, 10.43, 10.049], [1.297, 8.131, 5.338], [8.365, 5.753, 10.366], [4.28, 0.558, 9.724], [8.597, 4.931, 5.638], [8.399, 9.298, 12.421], [7.568, 2.349, 9.532], [2.661, 2.168, 12.126], [0.085, 3.268, 6.25], [6.952, 6.97, 12.365], [5.18, 8.702, 10.84], [8.351, 9.051, 7.495], [9.152, 0.88, 8.08], [5.559, 10.349, 6.872], [4.067, 2.908, 12.556], [9.044, 5.121, 12.771], [2.138, 6.81, 7.514], [1.897, 10.19, 10.001], [9.566, 9.429, 9.846], [6.315, 1.863, 11.796], [1.792, 5.847, 12.838], [9.245, 4.48, 8.222], [2.243, 1.184, 7.905], [7.773, 6.522, 7.59], [7.744, 5.547, 11.966], [8.181, 9.801, 13.993], [9.147, 3.828, 6.714], [1.614, 5.299, 5.456], [5.463, 3.237, 11.768], [8.038, 7.598, 5.253], [1.598, 0.23, 5.503], [6.657, 4.666, 8.849], [1.607, 3.85, 6.26], [4.051, 5.562, 8.772], [10.165, 6.702, 6.618], [6.602, 9.758, 5.732], [7.365, 1.295, 10.741], [1.216, 6.734, 6.179], [10.911, 7.473, 17.889], [6.816, 0.24, 14.01], [5.348, 9.823, 9.668], [2.69, 1.112, 6.335], [5.529, 7.308, 11.616], [2.667, 7.804, 14.36], [9.415, 9.999, 11.379], [2.712, 0.505, 12.423], [1.885, 9.841, 11.576], [8.066, 5.465, 8.77], [4.892, 3.607, 10.305], [8.862, 1.038, 11.299], [8.619, 6.443, 6.217], [5.19, 9.317, 8.103], [2.451, 5.576, 8.527], [8.099, 9.102, 5.883], [6.635, 4.011, 21.693], [5.166, 7.511, 23.081], [3.87, 2.264, 23.456], [2.798, 5.75, 19.852], [6.312, 9.261, 23.506], [7.807, 6.063, 16.236], [10.879, 4.046, 17.81], [9.165, 4.012, 21.503], [7.937, 2.268, 19.83], [7.752, 5.761, 21.984], [2.501, 2.264, 21.981], [2.978, 2.264, 19.788], [8.033, 5.847, 19.454], [2.771, 9.25, 19.866], [2.503, 9.263, 21.978], [1.529, 5.765, 18.157], [1.064, 2.261, 23.507], [4.069, 0.367, 19.452], [8.116, 0.648, 17.821], [3.871, 9.266, 23.453], [3.869, 5.767, 23.455], [5.166, 0.511, 23.083], [9.424, 4.043, 19.309], [5.835, 0.879, 18.706], [4.091, 4.116, 19.504], [6.342, 2.134, 16.37], [10.55, 5.769, 19.652], [7.991, 3.723, 17.818], [6.744, 9.427, 18.143], [3.916, 7.513, 21.496], [5.503, 3.358, 18.273], [6.31, 5.76, 23.506], [5.914, 7.441, 17.797], [9.12, 5.764, 23.46], [8.004, 9.242, 19.832], [4.332, 3.169, 16.376], [1.385, 4.013, 21.694], [5.719, 9.78, 16.369], [1.386, 7.513, 21.693], [1.064, 9.263, 23.506], [10.416, 7.512, 23.086], [10.906, 0.584, 17.808], [10.539, 2.309, 19.608], [6.633, 5.381, 17.756], [5.341, 5.663, 19.421], [1.528, 9.307, 18.165], [5.164, 4.01, 23.084], [9.166, 0.512, 21.502], [10.544, 9.3, 19.603], [9.122, 2.264, 23.461], [9.167, 7.511, 21.502], [1.567, 2.262, 18.032], [2.912, 0.481, 17.878], [7.753, 2.263, 21.986], [2.969, 7.535, 17.882], [2.174, 2.56, 16.14], [5.268, 9.179, 19.537], [3.915, 0.513, 21.497], [6.638, 0.513, 21.694], [10.418, 0.511, 23.085], [1.387, 0.512, 21.69], [2.501, 5.764, 21.98], [4.313, 7.44, 19.303], [6.312, 2.262, 23.511], [7.754, 9.262, 21.983], [9.471, 0.559, 19.344], [6.64, 7.512, 21.693], [10.416, 4.012, 23.088], [9.121, 9.265, 23.459], [9.421, 7.547, 19.33], [3.913, 4.013, 21.5], [1.063, 5.763, 23.508], [1.404, 2.78, 12.898], [0.427, 4.58, 14.461], [5.832, 0.722, 15.37], [5.211, 7.398, 15.336], [9.448, -0.023, 14.622], [3.011, 4.098, 17.854], [10.17, 7.245, 15.043], [1.707, 5.925, 16.092], [8.67, 7.537, 15.922], [8.525, 8.332, 17.511], [0.352, 4.49, 11.086], [5.574, 6.207, 10.5], [1.462, 9.171, 16.137], [7.038, 2.138, 18.123], [4.351, 1.575, 15.032], [1.216, 0.674, 14.73], [5.193, 4.946, 16.193], [1.362, 7.551, 15.55], [7.658, 8.431, 14.804], [6.533, 4.395, 12.197]]}, "run_times": ["melt and quench of 2 cells with the learned potential PET-MAD, 64 runs (164 atoms): 3,518 to 6,139 s each on 4 vCPUs (AMD EPYC).", "r²SCAN relaxation, 128 runs (164 atoms): 112 to 991 s each on 16 vCPUs (AMD EPYC, Intel Xeon).", "HSE06 single point, 4 runs (164 atoms): 433 to 729 s each on 16 vCPUs (AMD EPYC, Intel Xeon)."]}